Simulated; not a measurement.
{"formula": "Ba2ZrS4", "space_group": "P2_1/m", "property": "band gap", "method": {"name": "HSE06, without phonons or spin–orbit coupling, but for the values that name the coupling", "program": "dft", "known_error": "In our tests on 150 semiconductors to which it gave 1 to 4 eV, HSE06 missed the measured gap by 0.3 eV on average, and was up to about 1 eV too narrow in ionic ones."}, "notes": ["Coordinates of k are in the reciprocal axes of the conventional cell."], "caution": "The crystal's structure or ground state is in some doubt; see the notes after the results.", "structure": {"cell": {"a": 7.215, "b": 6.944, "c": 8.867, "beta": 109.06}, "sites": [["Ba", "2e", 0.2089, 0.25, 0.0497], ["Ba", "2e", 0.2771, 0.25, 0.5673], ["Zr", "2e", 0.768, 0.25, 0.2009], ["S", "2e", 0.5689, 0.25, 0.3711], ["S", "2e", 0.5895, 0.25, 0.9209], ["S", "4f", 0.0025, 0.0086, 0.7361]], "relaxed_in": "r²SCAN+rVV10", "starting_structure": "a calculated one from the Alexandria database"}, "values": {"band_gap_eV": 3.3, "gap_type": "direct", "valence_top_at": "zone-boundary point k = (0.5, 0, 0)", "conduction_bottom_at": "zone-boundary point k = (0.5, 0, 0)", "least_direct_gap_eV": 3.3, "band_gap_with_spin_orbit_eV": 3.3}, "ground_state": {"method": "r²SCAN+rVV10", "program": "dft", "energy_above_hull_meV_per_atom": 100, "band_gap_eV": 2.73, "magnetic_order": "none"}, "notes_on_the_results": {"notes": ["Spin–orbit coupling doesn't change the gap in r²SCAN on this structure, and so is taken not to change HSE06's.", "The remaining notes are on the crystal's structure and ground state.", "The crystal lies 100 meV per atom above another structure of this formula, one from the Materials Project in space group I4/mmm."]}, "run_times": {"this_property": ["HSE06 single point with band energies (14 atoms, 24 k-points, bands at 4 k-points): 20 s on 16 vCPUs (AMD EPYC).", "r²SCAN single point (14 atoms, 24 k-points): 11 s on 4 vCPUs (AMD EPYC).", "r²SCAN single point (14 atoms, 96 k-points): 8 s on 16 vCPUs (AMD EPYC).", "r²SCAN single point with band energies (14 atoms, 24 k-points, bands at 77 k-points): 13 s on 16 vCPUs (AMD EPYC).", "r²SCAN single point with band energies, 2 runs (14 atoms, 24 k-points): 15 s (bands at 11 k-points) and 17 s (bands at 18 k-points) on 4 vCPUs (AMD EPYC).", "r²SCAN+SOC single point with band energies (14 atoms, 24 k-points, with a search for the band edges over many further k-points): 19 s on 16 vCPUs (AMD EPYC).", "Together these used 19 vCPU-minutes.", "Of these, the runs added for a study of the band edges with spin–orbit coupling (methods run: r²SCAN, r²SCAN+SOC) used 14 vCPU-minutes.", "A calculation may also rest on runs that weren't added for it."]}}